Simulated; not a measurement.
{"formula": "RbMg(NH)(NH2)", "space_group": "Pnma", "property": "effective masses", "method": {"name": "r²SCAN+rVV10 without spin–orbit coupling or phonons, as the bare bands' conductivity masses, averaged over each edge's carriers at 300 K", "program": "The DFT code and BoltzTraP2 26.3.1", "known_error": "In our tests against HSE06 with spin–orbit coupling, r²SCAN's mean masses were 8% off for the electrons of 12 semiconductors and 13% off for the holes of nine, which were mostly too light."}, "notes": ["A carrier's mass is the harmonic mean over directions.", "The distance to the next band is the least at one k-point, among the states within 0.1 eV of the edge.", "Values are capped at 50 mₑ. A heavier mass is only rough, and the interpolation's noise can make it far too light.", "The remaining notes are on the crystal's structure and ground state.", "The gap in r²SCAN+rVV10 is typically 20 to 30% too narrow, by our tests."], "values": {"electron_mass_mₑ": 0.38, "electron_masses_by_direction_mₑ": {"along c": 0.34, "along b": 0.39, "along a": 0.42}, "electron_density_of_states_mass_mₑ": 0.38, "effective_density_of_conduction_states_at_300_K_per_cm3": 5.8e+18, "conduction_bottom_at": "Γ", "distance_to_the_next_conduction_band_eV": 1.48, "hole_mass_mₑ": 2.0, "hole_masses_by_direction_mₑ": {"along b": 0.69, "along a": "over 50", "along c": "over 50"}, "hole_density_of_states_mass_mₑ": 7.3, "effective_density_of_valence_states_at_300_K_per_cm3": 4.9e+20, "valence_top_at": "Γ", "distance_to_the_next_valence_band_eV": 0.0}, "structure": {"cell": {"a": 9.352, "b": 3.695, "c": 9.988}, "sites": [["Rb", "4c", 0.1799, 0.25, 0.1229], ["Mg", "4c", 0.4802, 0.25, 0.8938], ["N", "4c", 0.0586, 0.25, 0.8017], ["N", "4c", 0.1147, 0.25, 0.4388], ["H", "4c", 0.2225, 0.25, 0.4232], ["H", "8d", 0.1196, 0.0351, 0.8308]], "relaxed_in": "r²SCAN+rVV10", "starting_structure": "a calculated one from the Open Quantum Materials Database"}, "ground_state": {"method": "r²SCAN+rVV10", "program": "dft", "energy_above_hull_meV_per_atom": 0, "magnetic_order": "none"}, "notes_on_the_results": {"notes": ["Holes, whose edge lies at Γ: 0.69 mₑ along b, 130 along a and 150 along c, with a harmonic mean of 2.04. Their density-of-states mass, with all bands and valleys, is 7.28 mₑ. At the edge's own wavevector, the next band lies 0.02 eV lower. Among the states within 0.1 eV of the edge, that vertical distance falls to zero."]}, "run_times": {"this_property": ["r²SCAN+rVV10 single point with band energies, 6 runs (28 atoms, 36 k-points): from 11 s (bands at 36 k-points) to 22 s (bands at 320 k-points) on 16 vCPUs (Intel Xeon), summing to 1.7 min.", "BoltzTraP2, band interpolation and Boltzmann transport (28 atoms, 6 bands, 401 irreducible k-points): 9 s on 4 vCPUs (AMD EPYC).", "Together these used 28 vCPU-minutes."]}}